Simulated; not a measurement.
{"formula": "PtGa3", "space_group": "Cmcm", "property": "Bader charges", "method": {"name": "r²SCAN, with Bader's analysis of the density", "program": "our DFT code", "known_error": "In our tests on over 100 crystals, our DFT code's and VASP's mean charges of an element differed by 0.01 e in the median, and by about 0.3 e at most, in perchlorates, where our DFT code's match a calculation with all the electrons."}, "notes": ["Sites are numbered by element in the order of the structure's list, and are given only where an element's atoms differ by 0.05 e or more.", "A Bader charge is not an oxidation state: in a salt it's usually smaller, and in an alloy it also counts how the atoms share the space.", "Our own script averages the atoms' charges, and gives any maximum of the density on a bond between two like atoms of a non-metal or metalloid to those atoms.", "Electrons between the atoms, as in an electride, count as an atom's unless the density has a maximum there.", "The values leave out spin–orbit coupling."], "structure": {"cell": {"a": 3.754, "b": 8.753, "c": 8.113}, "sites": [["Pt", "4c", 0, 0.2112, 0.25], ["Ga", "4c", 0, 0.9219, 0.25], ["Ga", "8f", 0, 0.3624, 0.5391]], "relaxed_in": "r²SCAN", "starting_structure": "a calculated one from the Alexandria database"}, "values": {"mean_charges_e": {"Pt": -1.36, "Ga": 0.45}, "charges_of_unlike_sites_e": {"Ga1": 0.6, "Ga2": 0.38}, "mean_basin_volumes_Å3": {"Pt": 22.1, "Ga": 14.8}}, "ground_state": {"method": "r²SCAN", "program": "our DFT code", "energy_above_hull_meV_per_atom": 30, "magnetic_order": "none"}, "run_times": {"this_property": ["Our DFT code, r²SCAN single point with Bader charges (8 atoms, 648 k-points): 39 s on 4 vCPUs (AMD EPYC)."]}}